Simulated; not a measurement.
{"formula": "GdTaO4", "space_group": "P2/c", "property": "Bader charges", "method": {"name": "r²SCAN, with Bader's analysis of the density", "program": "our DFT code", "known_error": "In our tests on over 100 crystals, our DFT code's and VASP's mean charges of an element differed by 0.01 e in the median, and by about 0.3 e at most, in perchlorates, where our DFT code's match a calculation with all the electrons."}, "notes": ["Sites are numbered by element in the order of the structure's list, and are given only where an element's atoms differ by 0.05 e or more.", "A Bader charge is not an oxidation state: in a salt it's usually smaller, and in an alloy it also counts how the atoms share the space.", "Our own script averages the atoms' charges, and gives any maximum of the density on a bond between two like atoms of a non-metal or metalloid to those atoms.", "The values leave out spin–orbit coupling.", "The remaining notes are on the crystal's structure and ground state.", "In a wide-gap oxide of Ti, V, Nb, Ta, Mo or W, the gap in r²SCAN is typically 0 to 15% below the measured edge of absorption, by our tests.", "r²SCAN can choose the wrong magnetic order, or give one to a crystal that really has none."], "structure": {"cell": {"a": 5.167, "b": 5.514, "c": 5.356, "beta": 96.68}, "sites": [["Gd", "2e", 0, 0.2342, 0.25], ["Ta", "2f", 0.5, 0.6914, 0.25], ["O", "4g", 0.2534, 0.0876, 0.604], ["O", "4g", 0.2713, 0.437, 0.9921]], "relaxed_in": "r²SCAN", "starting_structure": "a calculated one from the Materials Project"}, "values": {"mean_charges_e": {"Gd": 2.23, "Ta": 2.97, "O": -1.3}, "charges_of_unlike_sites_e": {"O1": -1.26, "O2": -1.34}, "mean_basin_volumes_Å3": {"Gd": 13.8, "Ta": 9.5, "O": 13.1}}, "ground_state": {"method": "r²SCAN", "program": "our DFT code", "energy_above_hull_meV_per_atom": 0, "magnetic_order": "antiferromagnetic"}, "run_times": {"this_property": ["Our DFT code, r²SCAN single point with Bader charges (12 atoms, 280 k-points, spin-polarised): 36 s on 16 vCPUs (Intel Xeon)."]}}